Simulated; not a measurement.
{"formula": "InGaP2", "space_group": "P-4m2", "property": "point defect", "of": {"defect": "interstitial H"}, "method": {"name": "r²SCAN supercell at one k-point, searched from several starting structures in PBEsol, corrected for its size, and set against HSE06's band edges, with the energies of the states that are stable or nearly so from a larger supercell of 96 atoms", "program": "VASP 6.6.1, with our DFT code for the band edges and the permittivity, and pydefect 0.10.1 for the correction", "known_error": "Hydrogen's levels were 0.07 eV from measured ones on average in eight semiconductors; formation energies were 0.5 eV off for Schottky and Frenkel pairs, nearly all in halides, and a like calculation of neutral oxygen vacancies was 0.8 eV off; those tests had no larger supercell."}, "notes": ["Charges from +1 to −1 were calculated, in a supercell of 48 atoms whose images lie 10.6 Å apart. There, at one mean-value k-point, away from Γ, VASP relaxed 15 defect structures with PBEsol, and then, with r²SCAN, the best at each charge that the defect held. A relaxation stops, often at its first step in the second functional, once it is predicted to gain under 4 meV more in the first or 8 meV in the second, and that gain is counted. One that runs out of steps may have up to 50 meV left. The size correction (after Kumagai and Oba) uses a static permittivity of 12.2 to 12.3 by axis.", "H₂ is taken as no richer than at 1000 K and 1 bar, and all else is at 0 K.", "Only its likeliest places were calculated, so a lower one may have been missed. Only the nearest neighbours are listed, so longer bonds may be left out.", "The remaining notes are on the crystal's structure and ground state.", "The gap in r²SCAN is typically 20 to 30% too narrow, by our tests."], "caution": "The crystal's structure or ground state is in some doubt; see the notes after the results.", "structure": {"cell": {"a": 4.002, "c": 5.718}, "sites": [["In", "1a", 0, 0, 0], ["Ga", "1c", 0.5, 0.5, 0.5], ["P", "2g", 0, 0.5, 0.2714]], "relaxed_in": "r²SCAN", "starting_structure": "an ordered model of a disordered alloy, made by putting other elements into a structure from the Materials Project or the Crystallography Open Database and relaxing it with the learned potential PET-OMat"}, "values": {"host_band_gap_eV": 1.75, "stable_charges": [1, -1], "transition_levels": [{"charges": "+1/-1", "above_valence_band_eV": 1.18, "below_conduction_band_eV": 0.57}], "formation_energy_with_fermi_level_at_valence_band_top_eV": {"+1": 1.03, "-1": 3.39}, "formation_energy_with_fermi_level_in_mid_gap_eV": 1.9, "growth_for_these_energies": {"favours_the_defect": "most", "chemical_potentials_from_elements_at_0_K_eV": {"H": -0.71}, "in_equilibrium_with": ["H₂ gas at 1000 K and 1 bar"]}}, "ground_state": {"method": "r²SCAN", "program": "our DFT code", "energy_above_hull_meV_per_atom": 29, "magnetic_order": "none"}, "notes_on_the_results": {"notes": ["Aligned by the mean electrostatic potential, HSE06's valence-band top lies 0.25 eV below r²SCAN's, and its conduction-band bottom 0.15 eV above r²SCAN's, whose gap is 1.35 eV with the supercell's settings. Unless it is said below, a deep level stays put while those edges move, so its depth changes by that edge's shift.", "With r²SCAN, VASP also relaxed the states that are stable or nearly so in a larger supercell, of 96 atoms whose images lie 14.0 Å apart, and corrected them likewise. That changed their energies by +0.01 eV at +1, +0.01 eV at 0 and +0.03 eV at −1. The results include those changes, while the structures and any other state's energy are the first cell's. Counting from the valence-band top, the first cell alone gave (+1/−1) at 1.18 eV.", "The level (+1/−1) takes more than one electron at once (negative U), and there the charge 0 lies 0.56 eV higher by a hydrogen-like estimate.", "At a charge of +1, it has 1 P at 1.39 Å. At a charge of −1, it has 1 Ga at 1.74 Å.", "The remaining notes are on the crystal's structure and ground state.", "Another structure of this formula, one from Alexandria in space group I-42d, lies 17 meV per atom below the crystal."]}, "run_times": {"this_property": ["Our DFT code, r²SCAN single point (4 atoms, 96 k-points): 8 s on 4 vCPUs (Intel Xeon Platinum 8488C).", "Our DFT code, HSE06 single point with band energies (4 atoms, 245 k-points, bands at 1 k-point): 27 s on 16 vCPUs (AMD EPYC).", "Our DFT code, r²SCAN single point with band energies (4 atoms, 245 k-points, bands at 4 k-points): 6 s on 4 vCPUs (AMD EPYC).", "Our DFT code, r²SCAN DFPT Γ-point phonons, permittivity and Born charges with their ground state (4 atoms, 256 k-points, 864-point k-mesh for the density and further k-points of its own for the field's response): 58 s on 4 vCPUs (Intel Xeon 6975P-C).", "pydefect, finite-size charge corrections, 20 runs: 2 to 3 s each on 4 vCPUs (AMD EPYC), summing to 41 s.", "Its runs, timed or not, include those on the perfect crystal, and any on an element, but not those behind its hull of competing phases."]}}